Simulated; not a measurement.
{"formula": "LiMg2ScSe4", "space_group": "P2/m", "property": "electric field gradients and quadrupole couplings", "method": {"name": "r²SCAN", "program": "dft", "known_error": "In our tests on 74 crystals, 83 quadrupole couplings of various elements lay typically 10% from the measured ones, and within 25% four times in five, though small ones can be far off."}, "notes": ["The gradients are for atoms at rest. Vzz is the tensor's principal value of largest size. A coupling is the size of eQVzz/h, for the isotope's tabulated quadrupole moment Q (Stone, IAEA, INDC(NDS)-0833, 2021). A site's number counts its element's sites in the structure's order.", "The remaining notes are on the crystal's structure and ground state.", "The gap in r²SCAN is typically 20 to 30% too narrow, by our tests."], "structure": {"cell": {"a": 6.647, "b": 3.882, "c": 6.667, "beta": 108.44}, "sites": [["Li", "1a", 0, 0, 0], ["Mg", "1e", 0.5, 0.5, 0], ["Mg", "1g", 0.5, 0, 0.5], ["Sc", "1f", 0, 0.5, 0.5], ["Se", "2m", 0.2455, 0, 0.7486], ["Se", "2n", 0.255, 0.5, 0.2565]], "relaxed_in": "r²SCAN", "starting_structure": "a calculated one from the Alexandria database"}, "values": {"sites": {"Li": {"Vzz_1e21_V_per_m2": 0.014, "asymmetry": 0.31, "isotope": "7Li", "quadrupole_coupling_size_MHz": 0.014, "highest_NQR_line_MHz": 0.007}, "Mg1": {"Vzz_1e21_V_per_m2": -0.7, "asymmetry": 0.03, "isotope": "25Mg", "quadrupole_coupling_size_MHz": 3.36, "highest_NQR_line_MHz": 1.01}, "Mg2": {"Vzz_1e21_V_per_m2": 0.37, "asymmetry": 0.08, "isotope": "25Mg", "quadrupole_coupling_size_MHz": 1.79, "highest_NQR_line_MHz": 0.536}, "Sc": {"Vzz_1e21_V_per_m2": -1.54, "asymmetry": 0.05, "Vzz_axis": "towards a neighbouring Se", "isotope": "45Sc", "quadrupole_coupling_size_MHz": 8.21, "highest_NQR_line_MHz": 1.76}, "Se1": {"Vzz_1e21_V_per_m2": -7.82, "asymmetry": 0.0}, "Se2": {"Vzz_1e21_V_per_m2": 5.85, "asymmetry": 0.13}}}, "ground_state": {"method": "r²SCAN", "program": "dft", "energy_above_hull_meV_per_atom": 42, "magnetic_order": "none"}, "run_times": {"this_property": ["r²SCAN single point with electric field gradients (8 atoms, 240 k-points): 21 s on 4 vCPUs (Intel Xeon)."]}}